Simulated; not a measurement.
{"formula": "PbTi2O6", "space_group": "C2/m", "property": "point defect", "of": {"defect": "Pb vacancy"}, "method": {"name": "r²SCAN supercell at one k-point, searched from several starting structures in PBEsol, corrected for its size, and set against HSE06's band edges", "program": "VASP 6.6.1, with our DFT code for the band edges and the permittivity, and pydefect 0.10.1 for the correction"}, "notes": ["Charges from +4 to −4 were calculated, in a supercell of 72 atoms whose images lie 9.8 Å apart. There, at one mean-value k-point, away from Γ, VASP relaxed 64 defect structures with PBEsol, and then, with r²SCAN, the best at each charge that the defect held. A relaxation stops, often at its first step in the second functional, once it is predicted to gain under 4 meV more in the first or 8 meV in the second, and that gain is counted. One that runs out of steps may have up to 50 meV left. The size correction (after Kumagai and Oba) uses a static permittivity of 19 to 50 by axis.", "At a charge of −2 or above, the vacancy's holes can bond the anions around it in many ways. So further starting structures brought those anions together, or moved one towards the empty site. The most promising new structures, if any, were also relaxed in r²SCAN, and count where it finds them clearly lower. A still lower one isn't ruled out.", "The remaining notes are on the crystal's structure and ground state.", "The gap in r²SCAN is typically 20 to 30% too narrow, by our tests."], "caution": "Some of these results are doubtful; see the notes after them.", "values": {"host_band_gap_eV": 2.22, "stable_charges": [4, 3, 0, -4], "further_charges_may_be_stable": true, "transition_levels": [{"charges": "+4/+3", "above_valence_band_eV": 1.08, "below_conduction_band_eV": 1.14}, {"charges": "+3/0", "above_valence_band_eV": 1.27, "below_conduction_band_eV": 0.95}, {"charges": "0/-4", "above_valence_band_eV": 1.77, "below_conduction_band_eV": 0.45}], "formation_energy_with_fermi_level_at_valence_band_top_eV": {"+4": -1.35, "+3": -0.27, "+2": 1.1, "+1": 2.28, "0": 3.55, "-1": 5.6, "-2": 7.48, "-4": 10.63}, "formation_energy_with_fermi_level_in_mid_gap_eV": 3.07, "growth_for_these_energies": {"chemical_potentials_from_elements_at_0_K_eV": {"Pb": -2.77}, "in_equilibrium_with": ["the phases into which the crystal would decompose, in its place", "solid PbO₂ from the Materials Project", "solid TiO₂ from the Materials Project", "solid PbTi₃O₇ from the Materials Project"]}, "unpaired_electrons": {"+4": 0, "+3": 1, "0": 2, "-4": 0}}, "structure": {"cell": {"a": 9.827, "b": 3.657, "c": 6.711, "beta": 115.84}, "sites": [["Pb", "2a", 0, 0, 0], ["Ti", "4i", 0.177, 0, 0.6155], ["O", "4i", 0.0156, 0, 0.6932], ["O", "4i", 0.2899, 0, 0.4145], ["O", "4i", 0.3484, 0, 0.8946]], "relaxed_in": "r²SCAN", "starting_structure": "a calculated one, made by putting other elements into a structure from the Materials Project or the Crystallography Open Database and relaxing it with the learned potential PET-OMat"}, "ground_state": {"method": "r²SCAN", "program": "our DFT code", "energy_above_hull_meV_per_atom": 17, "magnetic_order": "none"}, "notes_on_the_results": {"notes": ["Aligned by the mean electrostatic potential, HSE06's valence-band top lies 0.57 eV below r²SCAN's, and its conduction-band bottom 0.27 eV above r²SCAN's, whose gap is 1.38 eV with the supercell's settings. These values leave out spin–orbit coupling, which widens the ground state's gap by 0.02 eV. Unless it is said below, a deep level stays put while those edges move, so its depth changes by that edge's shift.", "The level (+3/0) takes more than one electron at once, but there the charge +2 lies 0.09 eV higher and +1 lies 0.00 eV higher, so near that a negative U isn't shown. The level (0/−4) takes more than one electron at once (negative U), and there the charge −1 lies 0.28 eV higher, −2 lies 0.39 eV higher and −3 lies 1.40 eV higher.", "At a charge of −4, its 6 nearest O (at first 2.13 to 2.27 Å away) move by up to 0.3 Å outwards. At a charge of 0, with two unpaired electrons and 92% of the atoms' spin on two O, one O atom nearby moves 1.5 Å towards the site, and then has 1 O at 1.24 Å. At a charge of +3, with one unpaired electron and 68% of the atoms' spin on four O, one O atom nearby moves 2.2 Å, into the empty site, and then has 2 O at 1.38 Å, while one other O atom moves 2.2 Å, and 5 atoms have between them formed 3 O–O bonds of 1.34 to 1.38 Å. At a charge of +4, one O atom nearby moves 1.7 Å towards the site, and then has 2 O at 1.41 Å, while one other O atom moves 1.7 Å towards the site, and 6 atoms have between them formed 4 O–O bonds of 1.41 Å.", "At a charge of −2 it or the atoms near it can rearrange, but the best such structure that was found misses being stable by 0.39 eV where it comes nearest: one O atom nearby moves 2.1 Å, and then has 1 O at 1.42 Å.", "By these energies the crystal can't form from O₂ at 1000 K and 1 bar (−1.10 eV for O), so, of the growths that its competing phases allow, the one that needs the least of that gas is taken, whether or not it is the best. These energies put the crystal 17 meV per atom above its competing phases of other formulas, which is within the functional's error, so it is taken as level with them, which narrows the chemical potentials' range or fixes them.", "At a charge of +4 the defect can capture an electron from the conduction-band bottom, which frees 1.14 eV. Its luminescence isn't settled, since with the atoms held the charge of +3 didn't stay on the defect, so these numbers are only for information. The atoms then rearrange, by 15.5 amu^½ Å in mass-weighted distance, and give 1.10 eV to phonons, so the emission peaks at 0.04 eV. Of that relaxation, 0.12 eV is the correction for the cell's size, mostly for the ions' polarisation beyond it. The motion and its forces are only those within the cell. An atom moves by 1.5 Å or more, so that distance is too long if a like site lies nearer. By the forces that set off that motion, the phonons' mean energy is 17 meV, and so the Huang–Rhys factor is 66. That makes the band 0.32 eV wide at half its height in the cold, and 0.57 eV at 300 K. The two states' parabolas cross 0.00 eV up, which is the classical barrier to capture without light. Any error in HSE06's gap passes into these energies.", "With the Fermi level at the valence-band top, Ti on Pb's site and a distant vacancy of Ti together cost 3.0 eV less, so there this vacancy may turn into such a pair.", "With the Fermi level at the valence-band top, the formation energy is 10.27 eV at a charge of −3. By these runs that charge is never stable.", "With the Fermi level less than 0.34 eV above the valence-band top its energy is below zero, so it would form until it had pushed the Fermi level back.", "The size correction reaches 2.4 eV, so the energy at a charge of −4 is less sure. Each charge's spin was chosen at a k-point that splits degenerate levels, and in PBEsol unless another came close there, so a higher one may be the true one. Only the nearest neighbours are listed, so longer bonds may be left out."], "on_the_method": {"known_error": "This sort of defect wasn't checked systematically, but donors' levels deeper than 0.1 eV were 0.4 eV from measured ones on average, and anion vacancies' 0.6 eV; formation energies were 0.5 eV off for Schottky and Frenkel pairs, nearly all in halides, and a like calculation of neutral oxygen vacancies was 0.8 eV off."}}, "run_times": {"this_property": ["Our DFT code, r²SCAN single point (9 atoms, 100 k-points): 9 s on 4 vCPUs (Intel Xeon Platinum 8488C).", "Our DFT code, HSE06 single point with band energies (9 atoms, 144 k-points, bands at 1 k-point): 53 s on 16 vCPUs (AMD EPYC).", "Our DFT code, r²SCAN single point with band energies (9 atoms, 225 k-points, bands at 4 k-points): 12 s on 4 vCPUs (AMD EPYC).", "Our DFT code, r²SCAN DFPT Γ-point phonons, permittivity and Born charges with their ground state (9 atoms, 144 k-points, further k-points of its own for the field's response): 31 s on 16 vCPUs (AMD EPYC).", "pydefect, finite-size charge corrections, 61 runs: 2 to 3 s each on 4 vCPUs, summing to 2.4 min.", "Its runs, timed or not, include those on the perfect crystal, and any on an element, but not those behind its hull of competing phases."]}}